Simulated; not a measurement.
{"formula": "LuN", "space_group": "Fm-3m", "property": "relaxed structure and ground state", "method": {"name": "BEEF-vdW", "program": "VASP 6.6.1", "in_general": "The crystal is relaxed with density functional theory in VASP, a plane-wave PAW code, using BEEF-vdW, a nonlocal van der Waals functional that was trained on molecules, solids and surfaces, with spin. DFT starts from a learned potential's guess (PET-MAD or PET-OMat) where that lies near the starting structure, and from the starting structure too where the guess goes far. A few collinear magnetic orders are tried wherever a moment survives, and the relaxation keeps the starting symmetry unless such an order lowers it. All this is at 0 K, for perfectly ordered crystals, without zero-point energy, spin–orbit coupling or a Hubbard U. VASP gives the energies, forces and stresses, and our own optimiser moves the atoms and the cell, with the stress corrected for the finite cutoff."}, "values": {"volume_Å3_per_atom": 13.68, "density_g_per_cm3": 11.47, "formation_energy_eV_per_atom": -1.719, "band_gap_eV": 0.12, "least_direct_gap_eV": 0.76, "magnetic_order": "none"}, "structure": {"cell": {"a": 4.783}, "sites": [["Lu", "4a", 0, 0, 0], ["N", "4b", 0.5, 0.5, 0.5]], "relaxed_in": "BEEF-vdW", "starting_structure": "a measured one from the Crystallography Open Database", "before_relaxation": {"space_group": "Fm-3m", "cell": {"a": 4.766}, "sites": [["Lu", "4a", 0, 0, 0], ["N", "4b", 0.5, 0.5, 0.5]]}}, "measured": ["Measured at an unlisted temperature: a = 4.766 Å (Wyckoff, Crystal Structures, volume 1, 1963; COD 9008670). The relaxed volume is 1.1% larger."], "notes_on_the_results": {"notes": ["Relaxed LuN: space group Fm-3m, 2 atoms in the primitive cell, 13.68 Å³ per atom, 11.47 g/cm³", "Neighbours: Lu has 6 N at 2.39 Å and 12 Lu at 3.38 Å [LuN₆ octahedron]. N has 6 Lu at 2.39 Å.", "Formation energy: −1.719 eV per atom, from hcp Lu (space group P6_3/mmc) and N₂ molecules.", "Magnetism: no moments survive from a start with parallel spins.", "Band gap (BEEF-vdW): 0.12 eV, indirect, from Γ to X. The least direct gap is 0.76 eV, at X."]}, "run_times": {"this_calculation": ["VASP, BEEF-vdW single point, 3 runs (2 atoms): from 13 s (9×9×9 k-mesh) to 21 s (12×12×12 k-mesh) on 16 vCPUs, summing to 50 s.", "The learned potential PET-OMat, finite-difference Hessian to precondition DFT's relaxation (2 atoms): 8 s on 4 vCPUs (Intel Xeon).", "VASP, BEEF-vdW relaxation (2 atoms, 7×7×7 k-mesh, 3 steps): 30 s on 16 vCPUs (AMD EPYC).", "VASP, BEEF-vdW single point with band energies (2 atoms, 9×9×9 k-mesh, bands at 151 k-points): 23 s on 16 vCPUs (AMD EPYC).", "Together these used 28 vCPU-minutes."]}}